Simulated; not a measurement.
{"step": "Ir(MeCp)(cod)* → Ir(MeCp)* + cod*", "covered_by": "(MeCp)*, 2 in the cell, or 1.2 a nm²", "abbreviations": {"MeCp": "methylcyclopentadienyl, C6H7", "cod": "1,5-cyclooctadiene, C8H12"}, "face": "Ir(111)", "about": "Part of a network of reactions for the thermal atomic layer deposition of Ir on itself. The slab was cut from the crystal at rev-vdW-DF2's lattice (a = 3.859 Å), and is 11.1 Å thick, with its lowest 67% of atoms held. In rev-vdW-DF2's tests of this slab with Cl, CO and an adatom, a finer k-mesh than the energies' moved an energy of adsorption by up to 0.02 eV (1.0%), a wider cell (where the site was the same) by 0.05 eV (2.3%), and more held layers by 0.06 eV (2.9%), where the percentages are of those energies' mean size.", "method": "Plane-wave PAW DFT in our DFT code. rev-vdW-DF2 made the structures and vibrations, from starts that learned potentials proposed, and r²SCAN+rVV10, optB88-vdW and RPBE are single points on those structures. optB88-vdW is close kin to rev-vdW-DF2, so their agreement shows little. RPBE has no dispersion, so it binds large fragments too weakly, to the slab and to each other. A star marks what is adsorbed. Energies are electronic, with no zero-point energy unless they say so. PET-MAD ran with D3 dispersion. The slab is Ir150, with its lowest 100 atoms held, in a cell of 1.61 nm² by 30 Å, with a dipole correction. Its k-mesh is 2×2 shifted for structures and 3×3 shifted for energies, which are extrapolated from a Gaussian smearing of 0.2 eV. Each energy had a search for lower electronic states. rev-vdW-DF2's also tested for a magnet, and the other methods have spin only where it found one. In a bond or a structure the slab's atoms are marked (s) and the layer's (l), and z is from the slab's highest atom under the layer alone. Atoms count as bonded within 1.22 times the sum of their covalent radii plus 0.1 Å, and hollows of different stacking aren't told apart. Wavenumbers are with the slab held still, so by the reduced mass the stretch of a bond to one of its atoms is too low, by up to about half where that atom is much the lighter. The layer is held still too, so the stretch of a heavy atom's bond to one of its light atoms can be several times too low. The layer's copies are spectators, and whatever the equation names is added to them. Every structure has that same count, which stay whole on the slab but are arranged anew, and its energy is taken against the layer alone, as its own search arranged it, which needn't be the lowest way. What is added can squeeze the spectators into the rest of a small cell, which can cost more than on a wide face at this coverage. Only a metal atom that is added, bare or in a complex, may bond to spectators, and not if one of its ligands is their like. Any other bond to one counts as another species, and so as another step. Whether such a layer would form, or last at a process's temperature, isn't tested here. Each reactant and product is at its lowest found, in a cell of its own with the whole layer. But Ir(MeCp)(cod)* was sought by landing the free molecule, so a lower form may lie behind a barrier. A path may pass through such a form, and the values still count from the given one.", "the_layer_alone_in_rev-vdW-DF2": {"copies_by_their_bonds": {"C to 1 Ir (×5)": 2}}, "search": "The learned potential PET-MAD began 32 scans, tried tops in 80 further arrangements of the spectators, and refined the lowest. DFT tried 3 of its lowest paths, and a lower one may exist. Moves between sites, of the spectators too, are taken to be faster than the step.", "known_errors": ["Against 15 barriers of small molecules on Ru, Rh, Ir and NiAl, derived from measurements (three are those of functionals that match molecular beams, one of them RPBE), the mean absolute error was 0.41 eV (46% of the mean size) in rev-vdW-DF2, 0.50 (55%) in r²SCAN+rVV10, 0.35 (39%) in optB88-vdW and 0.16 (18%) in RPBE. On average rev-vdW-DF2 put the 7 from the gas 0.56 eV (77%) too low, the 5 splittings on the surface 0.29 eV (31%) too low and the 3 recombinations 0.28 eV (22%) too high. In rev-vdW-DF2, 29 differences between them of over 0.2 eV (0.87 on average) were 58% off, and 86% had the right sign. So rev-vdW-DF2 missed our pass mark (0.2 eV and 25%, with differences under 50% off and 85% right in sign). RPBE met it. Trends between faces are barely tested. No measured case had a halogen, a precursor or a large ligand, or was on Mo or a silicide.", "In all 26 whole reactions that were checked against tabulated enthalpies (of metal halides, carbonyls and RuO₄), all four methods put the way from the gaseous precursor to the film too far uphill, by a mean 1.6 to 1.9 eV a molecule (47% to 57% of the mean size). Their spread doesn't show this error, and how it's shared among the steps is unknown.", "That check is of clean faces. Among spectators only two values were checked, water's binding among O on Ru and CO's barrier to burning among O on Rh (with 0.44 of a layer, against the measured 0.5), and the mean absolute error was 0.18 eV (20% of the mean size) in rev-vdW-DF2, 0.33 (37%) in r²SCAN+rVV10, 0.18 (21%) in optB88-vdW and 0.27 (30%) in RPBE. These are too few for a pass.", "A lower arrangement may exist. A fragment that is no step's reactant has seldom had such a start.", "Of 161 random states and tops on covered faces, a search twice as long from another seed found one lower by over 0.1 eV for 29 (18%), by 1.12 eV at most, and only a higher one for 25. It found one for 1 of the 2 that had none.", "In 14 random cases with no spin in the narrower cells, VASP's r²SCAN+rVV10 gave the saddles' heights over their two ends within 0.008 eV of this program's on average (1.0% of their mean size), and 0.04 eV at worst."], "outcome": "The top is a saddle that was converged on DFT's forces, with a negative curvature along its mode. DFT relaxations from its two sides gave the structures before and after it. Those could stop at 0.05 eV/Å, so either may be a shelf and no true minimum. It's the highest point of a path of several stages, not all of which DFT followed. The reactants are still whole on both sides of this saddle, so it only changes how they're bound. A further search went on from there towards the products, and its top lies 1.94 eV lower in rev-vdW-DF2.", "top_above_the_reactants_eV": {"covered": {"rev-vdW-DF2": 2.1, "r²SCAN+rVV10": 2.08, "optB88-vdW": 2.19, "RPBE": 2.94, "range": "0.86 eV, 37% of their mean size (0.11 eV without RPBE)"}, "clean": {"rev-vdW-DF2": 1.68, "r²SCAN+rVV10": 1.67, "optB88-vdW": 1.69, "RPBE": 2.18}}, "top_above_the_free_molecule_eV": {"covered": {"rev-vdW-DF2": 0.96, "r²SCAN+rVV10": 0.66, "optB88-vdW": 0.79, "RPBE": 3.51, "range": "2.85 eV, 193% of their mean size (0.30 eV without RPBE)", "signs": "agree"}, "clean": {"rev-vdW-DF2": 0.39, "r²SCAN+rVV10": 0.03, "optB88-vdW": 0.32, "RPBE": 2.62}}, "rise_of_the_top_from_the_clean_face_eV": {"rev-vdW-DF2": 0.57, "r²SCAN+rVV10": 0.63, "optB88-vdW": 0.47, "RPBE": 0.88, "range": "0.41 eV, 64% of their mean size (0.16 eV without RPBE)", "signs": "agree"}, "rates": {"about": "By transition-state theory, at kT/h over the highest in free energy of the top and the two sides, with no tunnelling, diffusion or count of equivalent paths. Where two fragments meet, a constant is per site, and is to be multiplied by both coverages. The adsorbate's atoms vibrate harmonically on a rigid slab, with imaginary modes and those under 50 cm⁻¹ raised to that, which understates the entropy of what is loosely bound. They leave out the layer's own vibrations and the entropy of its arrangements. The products apart have no energy here, so no rise to them is counted.", "°C": [200, 300, 400], "forward": {"rev-vdW-DF2_zero_point_change_to_the_top_eV": -0.18, "rev-vdW-DF2_prefactor_over_the_top_at_300_°C_per_s": "8.5e+12", "log10_rate_constant_per_s": {"rev-vdW-DF2": [-7.6, -4.0, -1.4], "r²SCAN+rVV10": [-7.4, -3.8, -1.2], "optB88-vdW": [-8.6, -4.7, -2.0], "RPBE": [-16.5, -11.3, -7.6], "range": [9.1, 7.5, 6.4], "range_without_RPBE": [1.2, 0.9, 0.8]}}, "from_the_gas": {"about": "Of an ideal gas that is trapped at every collision, and then either leaves or takes this step, on 15 sites a nm². It assumes a free way to where the path begins, which may be a ready hole in the layer, so the real chance may be orders of magnitude lower.", "collisions_per_site_and_s_at_10_Pa": [4100.0, 3800.0, 3500.0], "log10_chance_per_collision_if_the_way_in_is_free": {"rev-vdW-DF2": [-13.4, -11.7, -10.5], "r²SCAN+rVV10": [-10.1, -9.1, -8.3], "optB88-vdW": [-11.5, -10.2, -9.3], "RPBE": [-40.5, -34.1, -29.6], "range": [30.4, 25.0, 21.3], "range_without_RPBE": [3.3, 2.6, 2.2]}}}, "in_rev-vdW-DF2": {"apart": {"Ir(MeCp)(cod)*": "no bond to the slab"}, "along_the_path": {"before": {"eV_against_the_top_on_the_structures_mesh": -1.97, "parting_Ir1–C17_Å": 2.12, "bonded": "no bond to the slab"}, "top": {"eV_against_the_top_on_the_structures_mesh": 0.0, "parting_Ir1–C17_Å": 2.28, "bonded": "C to 1 Ir (×2)"}, "after": {"eV_against_the_top_on_the_structures_mesh": -1.29, "parting_Ir1–C17_Å": 2.28, "bonded": "Ir to 1 Ir; C to 1 Ir (×2)"}}, "at_the_top": {"bonds_to_the_slab_Å": {"C15–Ir(s)": [2.13], "C17–Ir(s)": [2.2]}, "own_bonds_Å": {"Ir1–C6": 2.21, "C2–C6": 1.49, "Ir1–C7": 2.19, "C6–C7": 1.45, "Ir1–C9": 2.22, "C7–C9": 1.44, "Ir1–C11": 2.22, "C9–C11": 1.43, "Ir1–C13": 2.25, "C6–C13": 1.43, "C11–C13": 1.44, "Ir1–C15": 2.43, "Ir1–H16": 1.87, "C15–H16": 1.21, "Ir1–C17": 2.28, "C15–C17": 1.5, "Ir1–H18": 1.89, "C17–H18": 1.2, "C17–C19": 1.52, "C19–C22": 1.55, "C22–C25": 1.49, "C25–C27": 1.36, "C27–C29": 1.5, "C15–C32": 1.53, "C29–C32": 1.53}, "bader_charge_e": 0.3, "bader_charges_e": {"Ir1": 0.45, "C2": 0.04, "C6": -0.06, "C7": -0.09, "C9": -0.07, "C11": -0.1, "C13": -0.08, "C15": -0.15, "C17": -0.24, "C19": 0.05, "C22": 0.05, "C25": -0.04, "C27": -0.05, "C29": 0.04, "C32": 0.05}, "work_function_eV": {"the_layer_alone": 4.43, "with_it": 3.19}, "wavenumbers_cm-1": "177i 30 33 49 58 73 78 84 136 140 156 173 179 183 215 242 265 288 302 321 333 350 369 403 470 503 524 572 596 607 666 688 714 749 787 799 809 811 818 832 841 859 875 876 899 941 960 967 980 986 996 1015 1017 1033 1038 1065 1094 1119 1165 1192 1198 1201 1203 1210 1242 1259 1280 1290 1310 1313 1331 1344 1358 1369 1380 1394 1410 1417 1428 1437 1453 1457 1580 1951 2019 2860 2894 2921 2933 2936 2941 2950 2956 2977 2977 2994 3008 3041 3059 3076 3115 3138", "to_the_nearest_spectators_Å": ["H34–H(l) 2.04", "H20–H(l) 2.06"], "structure_Å": "Ir1 0.00 0.00 3.21; C2 0.31 -3.15 4.20; H3 1.18 -2.97 4.87; H4 0.68 -3.44 3.21; H5 -0.25 -4.01 4.61; C6 -0.56 -1.94 4.11; C7 -1.43 -1.64 3.00; H8 -1.52 -2.24 2.08; C9 -2.17 -0.44 3.29; H10 -2.87 0.04 2.61; C11 -1.75 0.01 4.58; H12 -2.11 0.91 5.09; C13 -0.79 -0.93 5.10; H14 -0.30 -0.87 6.07; C15 1.25 1.68 1.98; H16 0.06 1.58 2.20; C17 1.93 0.34 2.04; H18 1.18 -0.59 1.87; C19 3.18 0.00 2.84; H20 4.06 0.28 2.24; H21 3.21 -1.10 2.91; C22 3.33 0.62 4.25; H23 4.07 0.01 4.80; H24 3.76 1.63 4.17; C25 2.06 0.66 5.03; H26 1.88 -0.18 5.71; C27 1.14 1.66 5.00; H28 0.31 1.60 5.72; C29 1.24 2.95 4.23; H30 1.84 3.68 4.81; H31 0.23 3.38 4.16; C32 1.82 2.84 2.81; H33 2.91 2.76 2.80; H34 1.60 3.78 2.28; Ir(s) 0.88 2.17 -0.06; Ir(s) 2.22 -0.18 -0.08; H(l) 0.77 5.62 2.54; H(l) 6.05 0.25 2.79"}}, "notes": ["Ir(MeCp)(cod)* is bound differently on the clean face (C to 1 Ir), so the two faces' values are of unlike states.", "On the clean face, the reactants are still whole on both sides of the saddle, so it only changes how they're bound.", "In RPBE the reactant lies above the free molecule at this structure, so barriers and rates from that state mean little there."], "run_times": ["a search for a fragment's layers with the learned potential PET-MAD (241 atoms): 2,875 s on 16 vCPUs (AMD EPYC).", "anneals by molecular dynamics, and relaxations with a learned potential, and not DFT (176 atoms): 143 s on one shared H100.", "relaxations with a learned potential, and not DFT (176 atoms): 1 s on one shared H100.", "rev-vdW-DF2 relaxation of a slab in our DFT code, 4 runs (176 atoms): 231 to 482 s each on 16 vCPUs (AMD EPYC).", "a run of our DFT code that needed more memory (176 atoms): 239 s on 16 vCPUs (AMD EPYC).", "rev-vdW-DF2 single point on a slab in our DFT code, with a search for lower electronic states, 2 runs (176 to 210 atoms): 678 to 1,062 s each on 32 vCPUs (AMD EPYC).", "a search for a fragment's poses with the learned potential PET-MAD (184 atoms): 1,918 s on 16 vCPUs (AMD EPYC).", "a search for a step's saddles with the learned potential PET-MAD, 3 runs (184 to 210 atoms): 6,154 to 13,640 s each on 16 vCPUs (AMD EPYC, Intel Xeon).", "a search for a fragment's poses among spectators with the learned potential PET-MAD (210 atoms): 1,465 s on 16 vCPUs (Intel Xeon).", "rev-vdW-DF2 search for a saddle and its ends in our DFT code, with the learned potential PET-MAD choosing the steps, 2 runs (210 atoms): 2,072 to 24,841 s each on 16 vCPUs (AMD EPYC, Intel Xeon).", "r²SCAN+rVV10 single point on a slab in our DFT code, with a search for lower electronic states (176 atoms): 624 s on 16 vCPUs (AMD EPYC).", "optB88-vdW single point on a slab in our DFT code, with a search for lower electronic states (176 atoms): 229 s on 16 vCPUs (AMD EPYC).", "RPBE single point on a slab in our DFT code, with a search for lower electronic states (176 atoms): 184 s on 16 vCPUs (AMD EPYC).", "rev-vdW-DF2 single point on a slab in our DFT code, with a search for lower electronic states (176 atoms): 116 s on 16 vCPUs (AMD EPYC).", "r²SCAN+rVV10 single point on a slab in our DFT code, with a search for lower electronic states (210 atoms): 483 s on 32 vCPUs (AMD EPYC).", "optB88-vdW single point on a slab in our DFT code, with a search for lower electronic states (210 atoms): 255 s on 32 vCPUs (AMD EPYC).", "RPBE single point on a slab in our DFT code, with a search for lower electronic states (210 atoms): 149 s on 32 vCPUs (Intel Xeon).", "rev-vdW-DF2 force constants of an adsorbate by finite differences in our DFT code, 6 runs (210 atoms): 2,349 to 7,476 s each on 16 vCPUs (AMD EPYC, Intel Xeon)."]}